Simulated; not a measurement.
{"material": "amorphous Si₀.₅Y₀.₅O₁.₅N₀.₁₇ on 4H-SiC", "family": "amorphous insulators on GaN and silicon carbide", "design": {"channel": "4H-SiC", "host": "Si", "guest": "Y", "share": 0.5, "nitrogen": 0.1}, "what": "one periodic stack of amorphous Si₀.₅Y₀.₅O₁.₅N₀.₁₇ and 4H-SiC(0001), with two interfaces", "formula": "Y19C120H24N7O68Si139", "method": "Quenched from the melt with the learned potential PET-MAD, and partly relaxed in r²SCAN with the channel's inner planes held. The barriers use this stack's line-up, HSE06 edges for the channel, and dielectric-dependent PBE0 edges for the vibrating glass. The channel is two mirrored halves, whose backs are capped with hydrogen and face each other across a gap.", "check_against_measurements": {"summary": "Barriers for holes were compared with 18 photoemission values from three groups, mostly of simple oxides on GaN. A change of insulator within one group's values was 0.63 eV off, against 1.03 eV for predicting no change, but among the metal oxides alone it was hardly better than predicting no change. Barriers for electrons failed the same check (1.6 eV off, no better than no change), and oxynitrides, the interface's own dipole and the other properties are unchecked.", "properties": {"barrier for holes": {"bar": "missed, with an error in a change of 0.63 eV, where 0.5 was allowed and predicting no change gives 1.03", "least_change_taken_as_resolved": "0.65 eV"}}, "failed": {"barrier for electrons": "an error in a change of 1.63 eV, against a bar of 0.50 and 1.60 for predicting no change"}}, "known_limit": "Against 12 measured cases on GaN and SiC, ten of this method's conduction edges were within about 0.8 eV, as often high as low. MgO's was about 3 eV too low, and that of an oxide of Al and Ti 1.5 eV too high. So a change in the barrier for electrons between insulators was no better than predicting none.", "caveats": ["By our own rule, a cell is partly crystallised if its cations' strongest Bragg peak is over half a perfect crystal's. Glassy ones have 0.15 to 0.4 of it, and some lie between.", "The hybrid's gaps of these glasses can miss those of real films by about 2 eV either way. Silica's is 9.9 eV against a measured 8.9 (Afanas'ev and Stesmans, 2000), and MgO's barriers on GaN are 2.3 eV for holes and 0.1 for electrons, against a measured 1.2 and 2.8 (Supardan and colleagues, 2019)."], "against_photoemission": "This very pair wasn't compared. In the check's SiO₂ on 4H-SiC, the insulator's conduction edge over the channel's valence edge is 0.13 eV above one group's measured value, and the barrier for holes is 0.88 eV above one group's measured value. Nitrogen moves the valence edge, and this design may miss by another amount.", "quench_ps": 13.8, "partly_crystallised": false, "strongest_bragg_peak_of_the_cations": 0.241, "barriers_ev": {"electrons": 2.246, "holes": 1.123}, "r2scan_gap_at_one_k_point_ev": 1.232, "largest_force_left_ev_angstrom": 0.277, "structure_from_learned_potential": {"lattice_angstrom": [[9.228, 5.328, 0.0], [-9.228, 5.328, 0.0], [0.0, 0.0, 45.125]], "sites_fractional": [["Si", 0.0045, 0.5043, 0.6058], ["Si", 0.1626, 0.83, 0.6067], ["Si", 0.0051, 0.9994, 0.607], ["Si", 0.1689, 0.3303, 0.6115], ["Si", 0.3438, 0.6733, 0.6103], ["Si", 0.3371, 0.1705, 0.6073], ["Si", 0.5033, 0.5001, 0.606], ["Si", 0.6696, 0.8304, 0.607], ["Si", 0.4993, 0.9957, 0.6083], ["Si", 0.6695, 0.3355, 0.6052], ["Si", 0.8338, 0.6668, 0.6054], ["Si", 0.8355, 0.1657, 0.5999], ["C", 0.1729, 0.6683, 0.5934], ["C", 0.3331, 0.9998, 0.5951], ["C", 0.1707, 0.169, 0.5938], ["C", 0.3339, 0.5001, 0.5956], ["C", 0.505, 0.8355, 0.5932], ["C", 0.5021, 0.3331, 0.592], ["C", 0.6678, 0.6646, 0.5922], ["C", 0.8367, 0.0001, 0.5933], ["C", 0.6667, 0.1652, 0.5941], ["C", 0.8361, 0.5, 0.5923], ["C", 0.9995, 0.832, 0.5919], ["C", 0.0035, 0.3346, 0.5948], ["Si", 0.1684, 0.6674, 0.5517], ["Si", 0.3326, 0.9995, 0.552], ["Si", 0.1682, 0.1677, 0.5519], ["Si", 0.3331, 0.5, 0.5526], ["Si", 0.5, 0.833, 0.5518], ["Si", 0.4997, 0.3335, 0.5508], ["Si", 0.6664, 0.666, 0.5509], ["Si", 0.8337, 0.9995, 0.5508], ["Si", 0.6658, 0.1658, 0.5508], ["Si", 0.8338, 0.5006, 0.5508], ["Si", 0.0001, 0.8331, 0.5509], ["Si", 0.0018, 0.3342, 0.5512], ["C", 0.1667, 0.5, 0.5377], ["C", 0.3333, 0.8333, 0.5377], ["C", 0.1667, 1.0, 0.5377], ["C", 0.3333, 0.3333, 0.5377], ["C", 0.5, 0.6667, 0.5377], ["C", 0.5, 0.1667, 0.5377], ["C", 0.6667, 0.5, 0.5377], ["C", 0.8333, 0.8333, 0.5377], ["C", 0.6667, 1.0, 0.5377], ["C", 0.8333, 0.3333, 0.5377], ["C", 0.0, 0.6667, 0.5377], ["C", 0.0, 0.1667, 0.5377], ["Si", 0.1667, 0.5, 0.4957], ["Si", 0.3333, 0.8333, 0.4957], ["Si", 0.1667, 1.0, 0.4957], ["Si", 0.3333, 0.3333, 0.4957], ["Si", 0.5, 0.6667, 0.4957], ["Si", 0.5, 0.1667, 0.4957], ["Si", 0.6667, 0.5, 0.4957], ["Si", 0.8333, 0.8333, 0.4957], ["Si", 0.6667, 1.0, 0.4957], ["Si", 0.8333, 0.3333, 0.4957], ["Si", 0.0, 0.6667, 0.4957], ["Si", 0.0, 0.1667, 0.4957], ["C", 0.1667, 0.6667, 0.4817], ["C", 0.3333, 0.0, 0.4817], ["C", 0.1667, 0.1667, 0.4817], ["C", 0.3333, 0.5, 0.4817], ["C", 0.5, 0.8333, 0.4817], ["C", 0.5, 0.3333, 0.4817], ["C", 0.6667, 0.6667, 0.4817], ["C", 0.8333, 0.0, 0.4817], ["C", 0.6667, 0.1667, 0.4817], ["C", 0.8333, 0.5, 0.4817], ["C", 0.0, 0.8333, 0.4817], ["C", 0.0, 0.3333, 0.4817], ["Si", 0.1667, 0.6667, 0.4399], ["Si", 0.3333, 0.0, 0.4399], ["Si", 0.1667, 0.1667, 0.4399], ["Si", 0.3333, 0.5, 0.4399], ["Si", 0.5, 0.8333, 0.4399], ["Si", 0.5, 0.3333, 0.4399], ["Si", 0.6667, 0.6667, 0.4399], ["Si", 0.8333, 0.0, 0.4399], ["Si", 0.6667, 0.1667, 0.4399], ["Si", 0.8333, 0.5, 0.4399], ["Si", 0.0, 0.8333, 0.4399], ["Si", 0.0, 0.3333, 0.4399], ["C", 1.0, 0.5, 0.4261], ["C", 0.1667, 0.8333, 0.4261], ["C", 0.0, 0.0, 0.4261], ["C", 0.1667, 0.3333, 0.4261], ["C", 0.3333, 0.6667, 0.4261], ["C", 0.3333, 0.1667, 0.4261], ["C", 0.5, 0.5, 0.4261], ["C", 0.6667, 0.8333, 0.4261], ["C", 0.5, 1.0, 0.4261], ["C", 0.6667, 0.3333, 0.4261], ["C", 0.8333, 0.6667, 0.4261], ["C", 0.8333, 0.1667, 0.4261], ["Si", 1.0, 0.5, 0.3841], ["Si", 0.1667, 0.8333, 0.3841], ["Si", 0.0, 0.0, 0.3841], ["Si", 0.1667, 0.3333, 0.3841], ["Si", 0.3333, 0.6667, 0.3841], ["Si", 0.3333, 0.1667, 0.3841], ["Si", 0.5, 0.5, 0.3841], ["Si", 0.6667, 0.8333, 0.3841], ["Si", 0.5, 1.0, 0.3841], ["Si", 0.6667, 0.3333, 0.3841], ["Si", 0.8333, 0.6667, 0.3841], ["Si", 0.8333, 0.1667, 0.3841], ["C", 0.1667, 0.6667, 0.3701], ["C", 0.3333, 0.0, 0.3701], ["C", 0.1667, 0.1667, 0.3701], ["C", 0.3333, 0.5, 0.3701], ["C", 0.5, 0.8333, 0.3701], ["C", 0.5, 0.3333, 0.3701], ["C", 0.6667, 0.6667, 0.3701], ["C", 0.8333, 0.0, 0.3701], ["C", 0.6667, 0.1667, 0.3701], ["C", 0.8333, 0.5, 0.3701], ["C", 0.0, 0.8333, 0.3701], ["C", 0.0, 0.3333, 0.3701], ["H", 0.1667, 0.6667, 0.3464], ["H", 0.3333, 0.0, 0.3464], ["H", 0.1667, 0.1667, 0.3464], ["H", 0.3333, 0.5, 0.3464], ["H", 0.5, 0.8333, 0.3464], ["H", 0.5, 0.3333, 0.3464], ["H", 0.6667, 0.6667, 0.3464], ["H", 0.8333, 0.0, 0.3464], ["H", 0.6667, 0.1667, 0.3464], ["H", 0.8333, 0.5, 0.3464], ["H", 0.0, 0.8333, 0.3464], ["H", 0.0, 0.3333, 0.3464], ["Si", 0.0006, 0.5081, 0.0005], ["Si", 0.1654, 0.8378, 0.0011], ["Si", 0.0045, 0.0092, 0.9997], ["Si", 0.1678, 0.341, 0.0011], ["Si", 0.3343, 0.6736, 0.9977], ["Si", 0.3306, 0.1736, 0.9987], ["Si", 0.4999, 0.5028, 0.9978], ["Si", 0.6707, 0.8361, 0.9987], ["Si", 0.5045, 0.007, 0.0007], ["Si", 0.6649, 0.3372, 0.0021], ["Si", 0.8343, 0.6716, 0.0012], ["Si", 0.8333, 0.1753, 0.9994], ["C", 0.1686, 0.6715, 0.0139], ["C", 0.3344, 0.0057, 0.0123], ["C", 0.168, 0.1726, 0.0151], ["C", 0.3364, 0.5088, 0.013], ["C", 0.5024, 0.8373, 0.0123], ["C", 0.4979, 0.3362, 0.0136], ["C", 0.6668, 0.6694, 0.0133], ["C", 0.8347, 0.0066, 0.0122], ["C", 0.6684, 0.172, 0.0153], ["C", 0.8333, 0.5039, 0.0144], ["C", 0.9998, 0.8399, 0.0145], ["C", 0.9988, 0.3403, 0.0136], ["Si", 0.1673, 0.667, 0.0559], ["Si", 0.3335, 0.0015, 0.0554], ["Si", 0.1672, 0.1675, 0.0561], ["Si", 0.3344, 0.5021, 0.0552], ["Si", 0.5003, 0.8333, 0.0552], ["Si", 0.4988, 0.3336, 0.0557], ["Si", 0.6663, 0.667, 0.0555], ["Si", 0.8336, 0.0012, 0.0552], ["Si", 0.6672, 0.1674, 0.0565], ["Si", 0.8334, 0.5005, 0.0563], ["Si", 0.9999, 0.8348, 0.0561], ["Si", 0.9994, 0.3345, 0.0558], ["C", 0.1667, 0.5, 0.0696], ["C", 0.3333, 0.8333, 0.0696], ["C", 0.1667, 1.0, 0.0696], ["C", 0.3333, 0.3333, 0.0696], ["C", 0.5, 0.6667, 0.0696], ["C", 0.5, 0.1667, 0.0696], ["C", 0.6667, 0.5, 0.0696], ["C", 0.8333, 0.8333, 0.0696], ["C", 0.6667, 1.0, 0.0696], ["C", 0.8333, 0.3333, 0.0696], ["C", 0.0, 0.6667, 0.0696], ["C", 0.0, 0.1667, 0.0696], ["Si", 0.1667, 0.5, 0.1116], ["Si", 0.3333, 0.8333, 0.1116], ["Si", 0.1667, 1.0, 0.1116], ["Si", 0.3333, 0.3333, 0.1116], ["Si", 0.5, 0.6667, 0.1116], ["Si", 0.5, 0.1667, 0.1116], ["Si", 0.6667, 0.5, 0.1116], ["Si", 0.8333, 0.8333, 0.1116], ["Si", 0.6667, 1.0, 0.1116], ["Si", 0.8333, 0.3333, 0.1116], ["Si", 0.0, 0.6667, 0.1116], ["Si", 0.0, 0.1667, 0.1116], ["C", 0.1667, 0.6667, 0.1256], ["C", 0.3333, 0.0, 0.1256], ["C", 0.1667, 0.1667, 0.1256], ["C", 0.3333, 0.5, 0.1256], ["C", 0.5, 0.8333, 0.1256], ["C", 0.5, 0.3333, 0.1256], ["C", 0.6667, 0.6667, 0.1256], ["C", 0.8333, 0.0, 0.1256], ["C", 0.6667, 0.1667, 0.1256], ["C", 0.8333, 0.5, 0.1256], ["C", 0.0, 0.8333, 0.1256], ["C", 0.0, 0.3333, 0.1256], ["Si", 0.1667, 0.6667, 0.1674], ["Si", 0.3333, 0.0, 0.1674], ["Si", 0.1667, 0.1667, 0.1674], ["Si", 0.3333, 0.5, 0.1674], ["Si", 0.5, 0.8333, 0.1674], ["Si", 0.5, 0.3333, 0.1674], ["Si", 0.6667, 0.6667, 0.1674], ["Si", 0.8333, 0.0, 0.1674], ["Si", 0.6667, 0.1667, 0.1674], ["Si", 0.8333, 0.5, 0.1674], ["Si", 0.0, 0.8333, 0.1674], ["Si", 0.0, 0.3333, 0.1674], ["C", 1.0, 0.5, 0.1812], ["C", 0.1667, 0.8333, 0.1812], ["C", 0.0, 0.0, 0.1812], ["C", 0.1667, 0.3333, 0.1812], ["C", 0.3333, 0.6667, 0.1812], ["C", 0.3333, 0.1667, 0.1812], ["C", 0.5, 0.5, 0.1812], ["C", 0.6667, 0.8333, 0.1812], ["C", 0.5, 1.0, 0.1812], ["C", 0.6667, 0.3333, 0.1812], ["C", 0.8333, 0.6667, 0.1812], ["C", 0.8333, 0.1667, 0.1812], ["Si", 1.0, 0.5, 0.2232], ["Si", 0.1667, 0.8333, 0.2232], ["Si", 0.0, 0.0, 0.2232], ["Si", 0.1667, 0.3333, 0.2232], ["Si", 0.3333, 0.6667, 0.2232], ["Si", 0.3333, 0.1667, 0.2232], ["Si", 0.5, 0.5, 0.2232], ["Si", 0.6667, 0.8333, 0.2232], ["Si", 0.5, 1.0, 0.2232], ["Si", 0.6667, 0.3333, 0.2232], ["Si", 0.8333, 0.6667, 0.2232], ["Si", 0.8333, 0.1667, 0.2232], ["C", 0.1667, 0.6667, 0.2372], ["C", 0.3333, 0.0, 0.2372], ["C", 0.1667, 0.1667, 0.2372], ["C", 0.3333, 0.5, 0.2372], ["C", 0.5, 0.8333, 0.2372], ["C", 0.5, 0.3333, 0.2372], ["C", 0.6667, 0.6667, 0.2372], ["C", 0.8333, 0.0, 0.2372], ["C", 0.6667, 0.1667, 0.2372], ["C", 0.8333, 0.5, 0.2372], ["C", 0.0, 0.8333, 0.2372], ["C", 0.0, 0.3333, 0.2372], ["H", 0.1667, 0.6667, 0.2609], ["H", 0.3333, 0.0, 0.2609], ["H", 0.1667, 0.1667, 0.2609], ["H", 0.3333, 0.5, 0.2609], ["H", 0.5, 0.8333, 0.2609], ["H", 0.5, 0.3333, 0.2609], ["H", 0.6667, 0.6667, 0.2609], ["H", 0.8333, 0.0, 0.2609], ["H", 0.6667, 0.1667, 0.2609], ["H", 0.8333, 0.5, 0.2609], ["H", 0.0, 0.8333, 0.2609], ["H", 0.0, 0.3333, 0.2609], ["O", 0.4228, 0.2805, 0.8897], ["O", 0.1306, 0.5105, 0.8166], ["O", 0.0051, 0.5249, 0.6423], ["Y", 0.9621, 0.1168, 0.884], ["O", 0.3919, 0.4593, 0.7503], ["O", 0.781, 0.657, 0.795], ["O", 0.5316, 0.0305, 0.9648], ["Y", 0.6749, 0.0259, 0.7292], ["N", 0.3072, 0.8193, 0.6934], ["O", 0.0028, 0.6554, 0.7875], ["O", 0.518, 0.776, 0.9164], ["O", 0.5245, 0.4507, 0.8218], ["Y", 0.3878, 0.0242, 0.7915], ["O", 0.7851, 0.9164, 0.906], ["O", 0.0268, 0.0312, 0.9634], ["O", 0.3636, 0.2015, 0.6445], ["O", 0.8437, 0.6565, 0.6421], ["N", 0.3674, 0.6973, 0.6475], ["O", 0.5192, 0.4866, 0.6429], ["Y", 0.7675, 0.4293, 0.7941], ["O", 0.685, 0.8324, 0.9627], ["Y", 0.085, 0.424, 0.9292], ["Si", 0.9494, 0.7725, 0.7873], ["O", 0.496, 0.9944, 0.6444], ["O", 0.6223, 0.1941, 0.8037], ["Y", 0.7827, 0.463, 0.7152], ["Si", 0.2714, 0.4281, 0.7256], ["O", 0.0031, 0.6966, 0.9156], ["O", 0.0162, 0.9568, 0.8654], ["Si", 0.0573, 0.3363, 0.8213], ["Si", 0.5106, 0.8396, 0.7983], ["O", 0.1191, 0.2701, 0.7973], ["Y", 0.6175, 0.8663, 0.8678], ["O", 0.4238, 0.8799, 0.8649], ["Si", 0.5191, 0.3404, 0.6566], ["O", 0.8537, 0.6688, 0.965], ["Y", 0.1269, 0.1093, 0.6797], ["O", 0.7031, 0.8309, 0.7395], ["Si", 0.6713, 0.7882, 0.9282], ["O", 0.2509, 0.8546, 0.7513], ["O", 0.7545, 0.6675, 0.7093], ["Y", 0.4155, 0.0575, 0.8878], ["Si", 0.8427, 0.8294, 0.7248], ["O", 0.2408, 0.6162, 0.9055], ["Y", 0.1729, 0.632, 0.7722], ["O", 0.3594, 0.5306, 0.6972], ["Y", 0.5823, 0.6812, 0.6785], ["O", 0.3386, 0.7929, 0.8061], ["O", 0.8382, 0.2859, 0.7088], ["Y", 0.604, 0.6165, 0.765], ["O", 0.6872, 0.7087, 0.8524], ["O", 0.8158, 0.1915, 0.9625], ["O", 0.7889, 0.0841, 0.8558], ["Si", 0.9515, 0.326, 0.7371], ["O", 0.9329, 0.9667, 0.7044], ["O", 0.7614, 0.4641, 0.8899], ["O", 0.0029, 0.5333, 0.9628], ["Y", 0.4203, 0.2532, 0.7335], ["Si", 0.5437, 0.6069, 0.832], ["Si", 0.7558, 0.3081, 0.8893], ["O", 0.2502, 0.0382, 0.7077], ["O", 0.5335, 0.9201, 0.7671], ["Si", 0.1617, 0.1877, 0.9502], ["O", 0.209, 0.256, 0.7193], ["O", 0.9856, 0.6261, 0.6904], ["O", 0.6834, 0.6515, 0.9165], ["O", 0.9007, 0.4239, 0.7567], ["Si", 0.3565, 0.7521, 0.9266], ["N", 0.159, 0.3322, 0.9643], ["Y", 0.241, 0.6747, 0.8541], ["O", 0.6543, 0.3328, 0.6414], ["Si", 0.318, 0.9379, 0.7197], ["O", 0.5807, 0.8858, 0.6883], ["O", 0.6415, 0.4223, 0.7537], ["O", 0.6831, 0.8156, 0.6414], ["O", 0.9464, 0.8361, 0.7528], ["Y", 0.1839, 0.5767, 0.6827], ["Si", 0.6616, 0.1775, 0.9498], ["O", 0.1397, 0.2112, 0.9157], ["O", 0.3098, 0.1814, 0.9618], ["O", 0.6134, 0.9712, 0.8209], ["Si", 0.716, 0.1509, 0.8304], ["O", 0.1432, 0.8201, 0.9653], ["Si", 0.4386, 0.8572, 0.6685], ["O", 0.6606, 0.322, 0.9651], ["Y", 0.8652, 0.7088, 0.8819], ["O", 0.6703, 0.2307, 0.8576], ["O", 0.0108, 0.9937, 0.6418], ["O", 0.1563, 0.3178, 0.6469], ["Y", 0.5732, 0.4124, 0.9248], ["O", 0.5064, 0.4959, 0.9625], ["O", 0.3089, 0.1523, 0.7725], ["N", 0.5363, 0.7007, 0.8021], ["Y", 0.0851, 0.1017, 0.7685], ["O", 0.9127, 0.3194, 0.8961], ["N", 0.6307, 0.1965, 0.9147], ["Y", 0.3329, 0.3133, 0.8506], ["O", 0.8801, 0.2805, 0.817], ["O", 0.3433, 0.8913, 0.921], ["Si", 0.9872, 0.6636, 0.6564], ["O", 0.5529, 0.3664, 0.691], ["O", 0.4027, 0.5693, 0.8534], ["Si", 0.1125, 0.9299, 0.8405], ["O", 0.4868, 0.0767, 0.7276], ["O", 0.3283, 0.6831, 0.961], ["O", 0.1304, 0.8059, 0.6428], ["N", 0.0552, 0.9276, 0.805], ["O", 0.912, 0.1669, 0.7493], ["N", 0.1317, 0.4595, 0.731], ["Si", 0.0017, 0.6866, 0.95], ["O", 0.0905, 0.7717, 0.8514], ["O", 0.1085, 0.2978, 0.8528], ["O", 0.2857, 0.0639, 0.842]]}, "structure_after_r2scan": {"lattice_angstrom": [[9.228, 5.328, 0.0], [-9.228, 5.328, 0.0], [0.0, 0.0, 45.125]], "sites_fractional": [["Si", 0.0029, 0.5037, 0.6059], ["Si", 0.1623, 0.8299, 0.607], ["Si", 0.0036, 0.9994, 0.6082], ["Si", 0.1677, 0.3324, 0.6119], ["Si", 0.3407, 0.6702, 0.611], ["Si", 0.3347, 0.1684, 0.6073], ["Si", 0.5021, 0.4986, 0.6068], ["Si", 0.6679, 0.8284, 0.6082], ["Si", 0.4956, 0.9921, 0.6093], ["Si", 0.668, 0.3339, 0.6058], ["Si", 0.8345, 0.6663, 0.6061], ["Si", 0.8342, 0.1647, 0.6008], ["C", 0.1716, 0.6677, 0.5934], ["C", 0.3323, 0.9991, 0.5949], ["C", 0.1688, 0.1688, 0.5944], ["C", 0.3338, 0.4994, 0.5957], ["C", 0.5031, 0.8335, 0.5939], ["C", 0.5007, 0.3319, 0.5923], ["C", 0.6673, 0.6632, 0.5929], ["C", 0.8349, 0.9985, 0.5938], ["C", 0.6645, 0.163, 0.5947], ["C", 0.8341, 0.4984, 0.5924], ["C", 0.9992, 0.8328, 0.5924], ["C", 0.0018, 0.334, 0.5947], ["Si", 0.1683, 0.6674, 0.5519], ["Si", 0.3323, 0.9991, 0.5522], ["Si", 0.1678, 0.1676, 0.5523], ["Si", 0.3333, 0.4999, 0.5529], ["Si", 0.4997, 0.8326, 0.5523], ["Si", 0.4996, 0.3335, 0.5511], ["Si", 0.6662, 0.6656, 0.5514], ["Si", 0.8334, 0.9991, 0.5512], ["Si", 0.6655, 0.1653, 0.5511], ["Si", 0.8333, 0.5002, 0.5511], ["Si", 0.0001, 0.8334, 0.5513], ["Si", 0.0014, 0.3339, 0.5513], ["C", 0.1667, 0.5, 0.5377], ["C", 0.3333, 0.8333, 0.5377], ["C", 0.1667, 1.0, 0.5377], ["C", 0.3333, 0.3333, 0.5377], ["C", 0.5, 0.6667, 0.5377], ["C", 0.5, 0.1667, 0.5377], ["C", 0.6667, 0.5, 0.5377], ["C", 0.8333, 0.8333, 0.5377], ["C", 0.6667, 1.0, 0.5377], ["C", 0.8333, 0.3333, 0.5377], ["C", 0.0, 0.6667, 0.5377], ["C", 0.0, 0.1667, 0.5377], ["Si", 0.1667, 0.5, 0.4957], ["Si", 0.3333, 0.8333, 0.4957], ["Si", 0.1667, 1.0, 0.4957], ["Si", 0.3333, 0.3333, 0.4957], ["Si", 0.5, 0.6667, 0.4957], ["Si", 0.5, 0.1667, 0.4957], ["Si", 0.6667, 0.5, 0.4957], ["Si", 0.8333, 0.8333, 0.4957], ["Si", 0.6667, 1.0, 0.4957], ["Si", 0.8333, 0.3333, 0.4957], ["Si", 0.0, 0.6667, 0.4957], ["Si", 0.0, 0.1667, 0.4957], ["C", 0.1667, 0.6667, 0.4817], ["C", 0.3333, 0.0, 0.4817], ["C", 0.1667, 0.1667, 0.4817], ["C", 0.3333, 0.5, 0.4817], ["C", 0.5, 0.8333, 0.4817], ["C", 0.5, 0.3333, 0.4817], ["C", 0.6667, 0.6667, 0.4817], ["C", 0.8333, 0.0, 0.4817], ["C", 0.6667, 0.1667, 0.4817], ["C", 0.8333, 0.5, 0.4817], ["C", 0.0, 0.8333, 0.4817], ["C", 0.0, 0.3333, 0.4817], ["Si", 0.1667, 0.6667, 0.4399], ["Si", 0.3333, 0.0, 0.4399], ["Si", 0.1667, 0.1667, 0.4399], ["Si", 0.3333, 0.5, 0.4399], ["Si", 0.5, 0.8333, 0.4399], ["Si", 0.5, 0.3333, 0.4399], ["Si", 0.6667, 0.6667, 0.4399], ["Si", 0.8333, 0.0, 0.4399], ["Si", 0.6667, 0.1667, 0.4399], ["Si", 0.8333, 0.5, 0.4399], ["Si", 0.0, 0.8333, 0.4399], ["Si", 0.0, 0.3333, 0.4399], ["C", 1.0, 0.5, 0.4261], ["C", 0.1667, 0.8333, 0.4261], ["C", 0.0, 0.0, 0.4261], ["C", 0.1667, 0.3333, 0.4261], ["C", 0.3333, 0.6667, 0.4261], ["C", 0.3333, 0.1667, 0.4261], ["C", 0.5, 0.5, 0.4261], ["C", 0.6667, 0.8333, 0.4261], ["C", 0.5, 1.0, 0.4261], ["C", 0.6667, 0.3333, 0.4261], ["C", 0.8333, 0.6667, 0.4261], ["C", 0.8333, 0.1667, 0.4261], ["Si", 1.0, 0.5, 0.3841], ["Si", 0.1667, 0.8333, 0.3841], ["Si", 0.0, 0.0, 0.3841], ["Si", 0.1667, 0.3333, 0.3841], ["Si", 0.3333, 0.6667, 0.3841], ["Si", 0.3333, 0.1667, 0.3841], ["Si", 0.5, 0.5, 0.3841], ["Si", 0.6667, 0.8333, 0.3841], ["Si", 0.5, 1.0, 0.3841], ["Si", 0.6667, 0.3333, 0.3841], ["Si", 0.8333, 0.6667, 0.3841], ["Si", 0.8333, 0.1667, 0.3841], ["C", 0.1667, 0.6667, 0.3701], ["C", 0.3333, 0.0, 0.3701], ["C", 0.1667, 0.1667, 0.3701], ["C", 0.3333, 0.5, 0.3701], ["C", 0.5, 0.8333, 0.3701], ["C", 0.5, 0.3333, 0.3701], ["C", 0.6667, 0.6667, 0.3701], ["C", 0.8333, 0.0, 0.3701], ["C", 0.6667, 0.1667, 0.3701], ["C", 0.8333, 0.5, 0.3701], ["C", 0.0, 0.8333, 0.3701], ["C", 0.0, 0.3333, 0.3701], ["H", 0.1667, 0.6667, 0.3464], ["H", 0.3333, 0.0, 0.3464], ["H", 0.1667, 0.1667, 0.3464], ["H", 0.3333, 0.5, 0.3464], ["H", 0.5, 0.8333, 0.3464], ["H", 0.5, 0.3333, 0.3464], ["H", 0.6667, 0.6667, 0.3464], ["H", 0.8333, 0.0, 0.3464], ["H", 0.6667, 0.1667, 0.3464], ["H", 0.8333, 0.5, 0.3464], ["H", 0.0, 0.8333, 0.3464], ["H", 0.0, 0.3333, 0.3464], ["Si", 0.9986, 0.5021, 0.0014], ["Si", 0.1627, 0.8319, 0.0007], ["Si", 0.0012, 0.0028, 0.9999], ["Si", 0.165, 0.3346, 0.0001], ["Si", 0.3315, 0.6672, 0.9982], ["Si", 0.3267, 0.1681, 0.9983], ["Si", 0.4978, 0.4971, 0.9976], ["Si", 0.6673, 0.8305, 0.9983], ["Si", 0.5011, 0.0009, 0.0011], ["Si", 0.6622, 0.3322, 0.0022], ["Si", 0.8331, 0.6667, 0.0014], ["Si", 0.831, 0.1703, 0.9997], ["C", 0.1667, 0.6672, 0.0142], ["C", 0.3313, 0.001, 0.0121], ["C", 0.1652, 0.1678, 0.0149], ["C", 0.3335, 0.5025, 0.0128], ["C", 0.5, 0.8322, 0.0126], ["C", 0.4951, 0.3309, 0.0136], ["C", 0.6651, 0.6651, 0.0131], ["C", 0.8317, 0.0015, 0.0121], ["C", 0.666, 0.1675, 0.0154], ["C", 0.8307, 0.4987, 0.0147], ["C", 0.9985, 0.8356, 0.0146], ["C", 0.9975, 0.3351, 0.0137], ["Si", 0.1671, 0.6665, 0.0558], ["Si", 0.3326, 0.0006, 0.0552], ["Si", 0.1669, 0.1669, 0.0559], ["Si", 0.3338, 0.5007, 0.0549], ["Si", 0.4999, 0.8323, 0.0551], ["Si", 0.4982, 0.3326, 0.0555], ["Si", 0.6659, 0.6662, 0.0552], ["Si", 0.8329, 0.0003, 0.055], ["Si", 0.6669, 0.1668, 0.0564], ["Si", 0.8327, 0.4995, 0.0563], ["Si", 0.9997, 0.8342, 0.056], ["Si", 0.9994, 0.3336, 0.0557], ["C", 0.1667, 0.5, 0.0696], ["C", 0.3333, 0.8333, 0.0696], ["C", 0.1667, 1.0, 0.0696], ["C", 0.3333, 0.3333, 0.0696], ["C", 0.5, 0.6667, 0.0696], ["C", 0.5, 0.1667, 0.0696], ["C", 0.6667, 0.5, 0.0696], ["C", 0.8333, 0.8333, 0.0696], ["C", 0.6667, 1.0, 0.0696], ["C", 0.8333, 0.3333, 0.0696], ["C", 0.0, 0.6667, 0.0696], ["C", 0.0, 0.1667, 0.0696], ["Si", 0.1667, 0.5, 0.1116], ["Si", 0.3333, 0.8333, 0.1116], ["Si", 0.1667, 1.0, 0.1116], ["Si", 0.3333, 0.3333, 0.1116], ["Si", 0.5, 0.6667, 0.1116], ["Si", 0.5, 0.1667, 0.1116], ["Si", 0.6667, 0.5, 0.1116], ["Si", 0.8333, 0.8333, 0.1116], ["Si", 0.6667, 1.0, 0.1116], ["Si", 0.8333, 0.3333, 0.1116], ["Si", 0.0, 0.6667, 0.1116], ["Si", 0.0, 0.1667, 0.1116], ["C", 0.1667, 0.6667, 0.1256], ["C", 0.3333, 0.0, 0.1256], ["C", 0.1667, 0.1667, 0.1256], ["C", 0.3333, 0.5, 0.1256], ["C", 0.5, 0.8333, 0.1256], ["C", 0.5, 0.3333, 0.1256], ["C", 0.6667, 0.6667, 0.1256], ["C", 0.8333, 0.0, 0.1256], ["C", 0.6667, 0.1667, 0.1256], ["C", 0.8333, 0.5, 0.1256], ["C", 0.0, 0.8333, 0.1256], ["C", 0.0, 0.3333, 0.1256], ["Si", 0.1667, 0.6667, 0.1674], ["Si", 0.3333, 0.0, 0.1674], ["Si", 0.1667, 0.1667, 0.1674], ["Si", 0.3333, 0.5, 0.1674], ["Si", 0.5, 0.8333, 0.1674], ["Si", 0.5, 0.3333, 0.1674], ["Si", 0.6667, 0.6667, 0.1674], ["Si", 0.8333, 0.0, 0.1674], ["Si", 0.6667, 0.1667, 0.1674], ["Si", 0.8333, 0.5, 0.1674], ["Si", 0.0, 0.8333, 0.1674], ["Si", 0.0, 0.3333, 0.1674], ["C", 1.0, 0.5, 0.1812], ["C", 0.1667, 0.8333, 0.1812], ["C", 0.0, 0.0, 0.1812], ["C", 0.1667, 0.3333, 0.1812], ["C", 0.3333, 0.6667, 0.1812], ["C", 0.3333, 0.1667, 0.1812], ["C", 0.5, 0.5, 0.1812], ["C", 0.6667, 0.8333, 0.1812], ["C", 0.5, 1.0, 0.1812], ["C", 0.6667, 0.3333, 0.1812], ["C", 0.8333, 0.6667, 0.1812], ["C", 0.8333, 0.1667, 0.1812], ["Si", 1.0, 0.5, 0.2232], ["Si", 0.1667, 0.8333, 0.2232], ["Si", 0.0, 0.0, 0.2232], ["Si", 0.1667, 0.3333, 0.2232], ["Si", 0.3333, 0.6667, 0.2232], ["Si", 0.3333, 0.1667, 0.2232], ["Si", 0.5, 0.5, 0.2232], ["Si", 0.6667, 0.8333, 0.2232], ["Si", 0.5, 1.0, 0.2232], ["Si", 0.6667, 0.3333, 0.2232], ["Si", 0.8333, 0.6667, 0.2232], ["Si", 0.8333, 0.1667, 0.2232], ["C", 0.1667, 0.6667, 0.2372], ["C", 0.3333, 0.0, 0.2372], ["C", 0.1667, 0.1667, 0.2372], ["C", 0.3333, 0.5, 0.2372], ["C", 0.5, 0.8333, 0.2372], ["C", 0.5, 0.3333, 0.2372], ["C", 0.6667, 0.6667, 0.2372], ["C", 0.8333, 0.0, 0.2372], ["C", 0.6667, 0.1667, 0.2372], ["C", 0.8333, 0.5, 0.2372], ["C", 0.0, 0.8333, 0.2372], ["C", 0.0, 0.3333, 0.2372], ["H", 0.1667, 0.6667, 0.2609], ["H", 0.3333, 0.0, 0.2609], ["H", 0.1667, 0.1667, 0.2609], ["H", 0.3333, 0.5, 0.2609], ["H", 0.5, 0.8333, 0.2609], ["H", 0.5, 0.3333, 0.2609], ["H", 0.6667, 0.6667, 0.2609], ["H", 0.8333, 0.0, 0.2609], ["H", 0.6667, 0.1667, 0.2609], ["H", 0.8333, 0.5, 0.2609], ["H", 0.0, 0.8333, 0.2609], ["H", 0.0, 0.3333, 0.2609], ["O", 0.4052, 0.2459, 0.891], ["O", 0.1198, 0.4717, 0.8133], ["O", 0.0052, 0.5254, 0.6421], ["Y", 0.9359, 0.0856, 0.8795], ["O", 0.3792, 0.4481, 0.7551], ["O", 0.7688, 0.6326, 0.7989], ["O", 0.5271, 0.0214, 0.9654], ["Y", 0.6363, 0.9685, 0.733], ["N", 0.301, 0.8029, 0.6965], ["O", 0.9799, 0.611, 0.7841], ["O", 0.5014, 0.731, 0.9162], ["O", 0.4914, 0.4127, 0.822], ["Y", 0.3567, 0.0016, 0.7961], ["O", 0.7641, 0.8989, 0.905], ["O", 0.0199, 0.0179, 0.9636], ["O", 0.3577, 0.1953, 0.6448], ["O", 0.8498, 0.6571, 0.6423], ["N", 0.3562, 0.6854, 0.6485], ["O", 0.5151, 0.4809, 0.6439], ["Y", 0.7499, 0.4063, 0.7901], ["O", 0.6777, 0.8231, 0.9622], ["Y", 0.0556, 0.3916, 0.9287], ["Si", 0.935, 0.7346, 0.7875], ["O", 0.4813, 0.9822, 0.6454], ["O", 0.5937, 0.1926, 0.8065], ["Y", 0.7801, 0.4556, 0.7111], ["Si", 0.2668, 0.4151, 0.7284], ["O", 0.9937, 0.6619, 0.916], ["O", 0.9925, 0.9184, 0.8639], ["Si", 0.0271, 0.295, 0.816], ["Si", 0.4794, 0.7969, 0.7997], ["O", 0.0512, 0.211, 0.7892], ["Y", 0.6006, 0.8215, 0.8661], ["O", 0.4119, 0.8409, 0.8631], ["Si", 0.5133, 0.3332, 0.6571], ["O", 0.8551, 0.6614, 0.9656], ["Y", 0.1359, 0.0981, 0.6812], ["O", 0.6896, 0.789, 0.7323], ["Si", 0.6637, 0.7678, 0.9282], ["O", 0.2345, 0.8391, 0.754], ["O", 0.7705, 0.6591, 0.7004], ["Y", 0.41, 0.0274, 0.887], ["Si", 0.8419, 0.7991, 0.722], ["O", 0.2221, 0.5835, 0.9068], ["Y", 0.1702, 0.6127, 0.7708], ["O", 0.3554, 0.5182, 0.7001], ["Y", 0.5758, 0.6754, 0.6803], ["O", 0.3127, 0.7593, 0.8071], ["O", 0.8923, 0.333, 0.6969], ["Y", 0.5873, 0.6152, 0.7702], ["O", 0.6571, 0.6425, 0.8595], ["O", 0.8129, 0.1873, 0.9625], ["O", 0.7554, 0.0304, 0.8474], ["Si", 0.9359, 0.307, 0.7304], ["O", 0.9608, 0.9539, 0.7101], ["O", 0.7489, 0.4319, 0.8868], ["O", 0.9994, 0.5199, 0.9638], ["Y", 0.4227, 0.2454, 0.7369], ["Si", 0.5183, 0.5605, 0.8374], ["Si", 0.737, 0.2744, 0.8879], ["O", 0.2593, 0.0322, 0.7101], ["O", 0.4864, 0.7802, 0.764], ["Si", 0.149, 0.1717, 0.9488], ["O", 0.2121, 0.2442, 0.721], ["O", 0.9956, 0.6293, 0.6908], ["O", 0.6921, 0.6376, 0.9191], ["O", 0.8536, 0.3731, 0.7505], ["Si", 0.3461, 0.7199, 0.9265], ["N", 0.1492, 0.3175, 0.9633], ["Y", 0.224, 0.6342, 0.8535], ["O", 0.6506, 0.3293, 0.642], ["Si", 0.3105, 0.9196, 0.7228], ["O", 0.571, 0.8779, 0.6883], ["O", 0.6368, 0.4331, 0.7513], ["O", 0.6792, 0.8111, 0.6426], ["O", 0.9152, 0.7898, 0.7536], ["Y", 0.162, 0.5365, 0.6824], ["Si", 0.6553, 0.1673, 0.9504], ["O", 0.1103, 0.183, 0.9143], ["O", 0.3011, 0.1717, 0.9611], ["O", 0.5749, 0.968, 0.8077], ["Si", 0.6868, 0.1233, 0.8271], ["O", 0.1393, 0.8089, 0.9649], ["Si", 0.4231, 0.843, 0.6695], ["O", 0.6548, 0.3128, 0.9652], ["Y", 0.8566, 0.6729, 0.8817], ["O", 0.6398, 0.1737, 0.8593], ["O", 0.0099, 0.9983, 0.6431], ["O", 0.156, 0.3309, 0.6474], ["Y", 0.5596, 0.3922, 0.9245], ["O", 0.5012, 0.4838, 0.9625], ["O", 0.2946, 0.1363, 0.774], ["N", 0.5395, 0.6967, 0.815], ["Y", 0.0722, 0.0617, 0.763], ["O", 0.8925, 0.28, 0.8926], ["N", 0.6205, 0.179, 0.9155], ["Y", 0.3078, 0.2718, 0.8522], ["O", 0.853, 0.2587, 0.8163], ["O", 0.3433, 0.8647, 0.9202], ["Si", 0.9936, 0.666, 0.657], ["O", 0.539, 0.345, 0.6917], ["O", 0.3709, 0.5156, 0.8573], ["Si", 0.0934, 0.8909, 0.8404], ["O", 0.4782, 0.0491, 0.7355], ["O", 0.3239, 0.6699, 0.9618], ["O", 0.1351, 0.81, 0.6432], ["N", 0.0534, 0.8912, 0.8037], ["O", 0.869, 0.136, 0.7377], ["N", 0.1208, 0.4363, 0.733], ["Si", 0.9983, 0.6707, 0.9504], ["O", 0.0733, 0.7341, 0.8517], ["O", 0.0813, 0.2483, 0.8463], ["O", 0.2669, 0.0257, 0.8434]]}, "definitions": "The barrier for holes is the channel's valence edge less the insulator's, and that for electrons is the insulator's conduction edge less the channel's. By our own rule, the glass's valence edge passes over one filled level for every 20 anions, which in oxides usually puts it 0.2 to 0.7 eV under the highest, and with nitrogen can put it further. Its conduction edge passes over up to as many empty levels that are spread over fewer than ten atoms.", "run_times": ["r²SCAN and HSE06 on the channel's crystal (8 atoms): 8 s on 16 vCPUs (Intel Xeon).", "melt, quench and vibrations of the glass with PET-MAD, 6 runs (112 atoms): 2,660 to 3,033 s each on 4 vCPUs (AMD EPYC).", "r²SCAN relaxation of the glass in the DFT code, 6 runs (112 atoms): 192 to 630 s each on 16 vCPUs (AMD EPYC, Intel Xeon).", "levels of the glass in the DFT code, once with HSE06 and twice with dielectric-dependent PBE0, 6 runs (112 atoms): 183 to 418 s each on 16 vCPUs (AMD EPYC, Intel Xeon).", "melt and quench of the insulator on the channel with PET-MAD, 10 runs (281 atoms): 940 to 2,729 s each on 16 vCPUs (AMD EPYC, Intel Xeon).", "r²SCAN relaxation of the stack in the DFT code, 10 runs (377 atoms): 200 to 471 s each on 16 vCPUs (AMD EPYC, Intel Xeon)."]}